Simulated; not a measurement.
{"material": "amorphous SiO₂/largely crystalline HfO₂ with an oxide layer of 75% Tc and 25% Be", "family": "dipole layers between amorphous silica and largely crystalline hafnia", "design": {"dopant": "Be", "codopant": "Tc", "share": 75}, "added_cations_1e14_per_cm2": {"Be": 1.81, "Tc": 5.44}, "method": "Learned potentials made this structure. NEP89 quenched the two films, and PET-MAD relaxed them, and then, with every mass set to 25 u, melted the middle of the stack at 5000 K, held it at 3200 K for 4.5 ps, cooled it to 1400 K in 9 ps and then to 100 K, and relaxed it. r²SCAN at 500 eV (PAW, Γ point, dipole correction) then relaxed it for up to 12 steps, towards 0.12 eV/Å. Atoms tagged 0 stayed where the potentials put them, and those tagged 2 moved as one body. The undoped stacks' and crystalline oxides' values were calculated beforehand in the DFT code, with the same PAW files. A threshold shift is the vacuum step of a blank, which is the same stack with a layer of HfO₂, less this stack's. In trials with Tc alone, no chain of bonds joined the silica to the hafnia in 8 of 11 cells. The shift of such a cell is that of two separate faces with the oxide between them, and not of a bonded gate stack.", "check_against_measurements": "This method missed its check: for six elements, differences between mean shifts were 0.32 V off, where 0.25 was allowed and predicting no change gives 0.44. That supports a large change's direction, and not its size. The other quantities are unchecked. No measured shift was compared for Be. No measured shift was compared for Tc.", "limits": "There is no silicon channel, gate metal or fixed charge, and the layer was put at the interface by hand. The potentials have no explicit long-range electrostatics. PET-MAD's energies favour large dipoles more than r²SCAN's do, so it probably exaggerates differences between layers. The slab's free faces can set its gap. The melt's height is fixed by an assumed volume for each oxide, which the added thickness mostly repeats.", "note": "This is one small glass. Its step scatters from glass to glass by 0.6 to 1.2 V, depending on the layer, so only the mean of many is a prediction. A state's shares are as the DFT code divides it among the atoms, and another division would give other shares.", "zero_of_the_shifts": "The blank only adds HfO₂ to HfO₂, which should shift nothing, yet its vacuum step lies 0.26 ± 0.05 V from that of the stack with no layer, for an unknown cause. So the zero of these shifts is unsure by about that much, and those from the blank were mostly more negative than the measured ones.", "r2SCAN": {"vacuum_step_hafnia_less_silica_eV": -0.789, "slab_gap_eV": 0.982, "highest_filled_state_shares": {"O": 0.95, "Si": 0.0, "Hf": 0.05, "Be": 0.0, "Tc": 0.0}, "lowest_empty_state_shares": {"O": 0.51, "Si": 0.01, "Hf": 0.01, "Be": 0.0, "Tc": 0.47}, "threshold_shift_V": -0.581, "largest_force_left_eV_per_angstrom": 1.687, "dopants": {"Be": {"effective_coordination_number": 2.99, "oxygen_bond_angstrom": 1.557, "share_of_its_oxygens_on_Si": 0.0, "share_of_its_oxygens_on_Hf": 0.83}, "Tc": {"effective_coordination_number": 3.85, "oxygen_bond_angstrom": 1.714, "share_of_its_oxygens_on_Si": 0.12, "share_of_its_oxygens_on_Hf": 0.29}}, "Si_O_Si_bridges": 46, "oxygens_on_one_Si": 4, "O_O_bonds": 0}, "structure_from_the_learned_potentials": {"cell_angstrom": [10.5, 10.5, 31.0], "elements": "O O Si O O O O Si Si O O Si O O O Si O O Si Si Si O O Si O O O Si O O Si Si O O O O O Si Si O O O Si Si O O Si O O Si O O O O O O O O O Si O Si Si O O O O Si Si O O Si Hf O O O Hf Hf O O O Hf O Hf O Hf Hf O O Hf Hf O O O O Hf O O O O Hf Hf O Hf Hf O O O O O O O O O Hf Hf Hf Hf O O O O O Hf O O Hf O O O O Hf O O O Hf Hf O O O Hf O O O O O O O O O O O Be O O O O O Tc O Tc O O O Tc O O Be O O Tc Tc O O Tc", "tags": "1000101110101100011011011111001100111011010100010001010111100101000010001122121211112122222221222112121221121122111212221221111111121222112212211111111111111111111111111111111", "positions_angstrom": [[9.728, 2.588, 10.616], [0.514, 7.755, 7.946], [7.578, 5.099, 5.985], [5.448, 2.96, 7.339], [10.114, 10.417, 11.005], [6.96, 9.418, 5.768], [9.32, 7.826, 11.625], [9.364, 3.385, 11.995], [2.588, 0.592, 9.342], [1.35, 4.02, 5.4], [3.191, 8.1, 10.892], [0.034, 3.964, 6.385], [1.239, 1.446, 9.483], [6.541, 4.617, 16.165], [3.249, 5.728, 5.631], [6.077, 6.374, 8.239], [7.47, 6.648, 5.411], [9.887, 6.205, 9.68], [10.223, 1.181, 9.969], [3.808, 7.034, 6.395], [6.446, 2.488, 11.828], [7.922, 2.793, 12.423], [5.039, 7.69, 5.566], [5.188, 0.232, 13.617], [1.144, 6.544, 11.676], [7.719, 9.715, 10.47], [5.6, 1.617, 12.918], [5.012, 4.925, 10.62], [6.71, 7.757, 7.672], [0.316, 5.029, 7.576], [6.538, 0.087, 9.73], [4.0, 9.468, 11.107], [4.504, 6.445, 7.769], [2.979, 3.756, 7.472], [10.327, 3.528, 16.114], [2.98, 0.189, 10.854], [9.427, 5.015, 11.865], [4.164, 3.02, 8.296], [10.057, 6.407, 11.274], [8.578, 9.849, 13.069], [4.05, 3.232, 5.148], [2.029, 6.177, 9.318], [5.555, 2.891, 5.733], [8.928, 9.417, 11.531], [9.461, 0.794, 8.579], [3.743, 1.508, 8.704], [9.966, 0.881, 7.049], [5.222, 9.671, 10.055], [0.534, 10.145, 6.737], [2.902, 4.169, 5.881], [2.411, 9.718, 8.476], [5.989, 5.995, 9.829], [6.595, 4.036, 5.221], [5.825, 3.979, 11.653], [0.008, 2.388, 6.773], [1.521, 5.151, 14.124], [7.736, 7.789, 14.475], [3.762, 5.686, 11.312], [6.374, 10.02, 14.421], [0.559, 6.25, 8.587], [9.084, 4.483, 5.819], [7.882, 9.435, 14.488], [1.488, 8.949, 7.39], [4.409, 3.87, 9.595], [8.576, 0.774, 6.239], [6.12, 1.372, 5.558], [6.996, 5.216, 7.52], [7.029, 0.372, 6.494], [2.534, 6.621, 10.808], [2.605, 8.134, 6.505], [6.599, 0.377, 8.118], [6.583, 7.89, 6.047], [1.56, 1.92, 20.336], [4.19, 0.581, 14.894], [6.482, 5.539, 25.844], [1.563, 0.291, 24.038], [4.364, 3.701, 21.732], [2.674, 9.038, 24.32], [5.505, 5.413, 21.664], [9.34, 3.789, 23.839], [8.469, 9.885, 15.899], [1.761, 5.486, 20.479], [8.143, 3.717, 20.297], [9.639, 3.813, 21.719], [4.04, 2.041, 25.808], [8.119, 10.117, 17.912], [0.088, 0.287, 25.425], [4.093, 0.291, 23.844], [9.289, 2.04, 25.799], [2.677, 2.04, 24.329], [7.924, 5.538, 24.316], [9.287, 5.543, 25.795], [6.484, 9.034, 25.844], [10.448, 7.272, 15.279], [1.231, 2.039, 25.852], [5.339, 0.285, 25.429], [4.091, 3.788, 23.845], [3.432, 9.006, 22.104], [0.166, 2.032, 21.912], [6.81, 3.786, 24.037], [4.273, 7.18, 21.708], [5.338, 7.286, 25.422], [3.505, 6.885, 19.844], [5.338, 3.787, 25.43], [7.926, 2.038, 24.322], [0.432, 0.359, 20.053], [2.93, 5.526, 22.136], [1.561, 3.789, 24.039], [8.215, 5.52, 22.248], [5.868, 7.878, 20.672], [9.338, 7.287, 23.833], [6.81, 0.287, 24.035], [0.868, 7.488, 20.206], [8.562, 6.887, 20.095], [6.912, 1.87, 20.655], [0.086, 3.788, 25.428], [5.222, 7.572, 18.652], [2.674, 5.54, 24.322], [1.23, 5.541, 25.846], [9.342, 0.292, 23.837], [8.225, 0.45, 19.848], [4.088, 7.286, 23.838], [6.483, 2.035, 25.848], [4.144, 0.401, 21.69], [8.174, 1.958, 22.182], [2.87, 2.143, 22.172], [9.627, 0.234, 21.567], [5.546, 3.24, 19.873], [3.152, 3.93, 20.029], [4.371, 9.302, 17.23], [3.23, 0.826, 20.041], [0.085, 7.288, 25.42], [7.972, 9.017, 22.066], [1.557, 7.289, 24.028], [4.04, 9.036, 25.795], [7.924, 9.037, 24.314], [7.183, 5.509, 20.398], [5.465, 2.076, 22.107], [6.808, 7.288, 24.027], [1.232, 9.035, 25.844], [9.563, 7.357, 21.755], [9.29, 9.039, 25.79], [4.039, 5.541, 25.8], [0.264, 5.647, 21.868], [6.078, 5.865, 18.741], [0.518, 0.854, 15.918], [1.221, 2.287, 18.207], [4.225, 4.755, 14.874], [8.448, 6.429, 16.952], [3.579, 1.379, 17.456], [0.802, 6.35, 17.838], [2.247, 2.639, 14.962], [4.342, 3.682, 19.054], [0.028, 9.05, 22.028], [4.689, 6.77, 16.713], [6.238, 0.791, 17.204], [0.602, 3.868, 20.211], [5.938, 10.465, 20.868], [4.938, 5.056, 16.358], [6.721, 8.827, 18.266], [1.61, 3.538, 13.684], [1.945, 8.811, 17.934], [6.486, 1.559, 10.479], [2.635, 3.368, 12.361], [4.639, 0.387, 16.666], [8.837, 5.163, 14.535], [4.523, 9.647, 12.636], [6.73, 9.143, 21.132], [4.147, 4.022, 17.547], [9.691, 8.798, 18.154], [0.663, 7.908, 18.498], [0.029, 2.082, 16.955], [8.972, 1.592, 17.595], [10.437, 2.933, 13.143], [8.892, 6.631, 15.343]]}, "structure_after_r2SCAN": {"cell_angstrom": [10.5, 10.5, 31.0], "elements": "O O Si O O O O Si Si O O Si O O O Si O O Si Si Si O O Si O O O Si O O Si Si O O O O O Si Si O O O Si Si O O Si O O Si O O O O O O O O O Si O Si Si O O O O Si Si O O Si Hf O O O Hf Hf O O O Hf O Hf O Hf Hf O O Hf Hf O O O O Hf O O O O Hf Hf O Hf Hf O O O O O O O O O Hf Hf Hf Hf O O O O O Hf O O Hf O O O O Hf O O O Hf Hf O O O Hf O O O O O O O O O O O Be O O O O O Tc O Tc O O O Tc O O Be O O Tc Tc O O Tc", "tags": "1000101110101100011011011111001100111011010100010001010111100101000010001122121211112122222221222112121221121122111212221221111111121222112212211111111111111111111111111111111", "positions_angstrom": [[9.705, 2.622, 10.546], [0.514, 7.755, 7.946], [7.578, 5.099, 5.985], [5.448, 2.96, 7.339], [10.142, 10.448, 10.978], [6.96, 9.418, 5.768], [9.328, 7.842, 11.557], [9.364, 3.404, 11.939], [2.585, 0.597, 9.337], [1.35, 4.02, 5.4], [3.209, 8.119, 10.909], [0.034, 3.964, 6.385], [1.243, 1.462, 9.446], [6.828, 5.447, 15.903], [3.249, 5.728, 5.631], [6.077, 6.374, 8.239], [7.47, 6.648, 5.411], [9.884, 6.192, 9.665], [10.233, 1.211, 9.945], [3.808, 7.034, 6.395], [6.452, 2.49, 11.825], [7.926, 2.836, 12.384], [5.039, 7.69, 5.566], [5.277, 0.194, 13.65], [1.146, 6.578, 11.654], [7.745, 9.741, 10.426], [5.703, 1.571, 12.944], [5.021, 4.934, 10.622], [6.71, 7.757, 7.672], [0.316, 5.029, 7.576], [6.541, 0.108, 9.73], [3.996, 9.497, 11.144], [4.504, 6.445, 7.769], [2.979, 3.756, 7.472], [11.214, 3.3, 15.636], [2.968, 0.202, 10.854], [9.445, 5.035, 11.851], [4.164, 3.02, 8.296], [10.068, 6.423, 11.25], [8.608, 9.836, 13.0], [4.05, 3.232, 5.148], [2.035, 6.203, 9.311], [5.555, 2.891, 5.733], [8.959, 9.432, 11.47], [9.461, 0.794, 8.579], [3.743, 1.508, 8.704], [9.966, 0.881, 7.049], [5.234, 9.705, 10.111], [0.534, 10.145, 6.737], [2.902, 4.169, 5.881], [2.411, 9.718, 8.476], [6.006, 6.003, 9.833], [6.595, 4.036, 5.221], [5.774, 3.96, 11.683], [0.008, 2.388, 6.773], [1.854, 5.002, 13.877], [7.909, 7.749, 14.541], [3.773, 5.705, 11.295], [6.447, 9.897, 14.398], [0.559, 6.25, 8.587], [9.084, 4.483, 5.819], [7.99, 9.4, 14.433], [1.488, 8.949, 7.39], [4.459, 3.892, 9.566], [8.576, 0.774, 6.239], [6.12, 1.372, 5.558], [6.996, 5.216, 7.52], [7.029, 0.372, 6.494], [2.542, 6.643, 10.802], [2.605, 8.134, 6.505], [6.599, 0.377, 8.118], [6.583, 7.89, 6.047], [1.916, 2.086, 20.243], [4.398, 0.631, 15.0], [6.801, 5.685, 25.714], [1.882, 0.437, 23.908], [4.694, 3.884, 21.618], [2.993, 9.184, 24.19], [5.812, 5.608, 21.54], [9.659, 3.935, 23.71], [8.687, 9.991, 15.727], [2.098, 5.631, 20.371], [8.546, 3.838, 20.141], [9.994, 3.953, 21.6], [4.358, 2.187, 25.678], [8.481, 10.316, 17.764], [0.406, 0.433, 25.295], [4.412, 0.438, 23.714], [9.607, 2.186, 25.669], [2.996, 2.186, 24.199], [8.243, 5.684, 24.186], [9.606, 5.689, 25.665], [6.802, 9.18, 25.714], [10.652, 7.325, 14.612], [1.55, 2.185, 25.722], [5.657, 0.431, 25.299], [4.409, 3.934, 23.715], [3.733, 9.184, 21.995], [0.51, 2.163, 21.824], [7.128, 3.932, 23.907], [4.558, 7.359, 21.612], [5.656, 7.432, 25.292], [3.766, 7.061, 19.769], [5.657, 3.933, 25.3], [8.244, 2.184, 24.192], [0.725, 0.603, 19.88], [3.25, 5.668, 22.038], [1.879, 3.935, 23.909], [8.512, 5.614, 22.098], [6.118, 8.141, 20.593], [9.656, 7.433, 23.703], [7.129, 0.433, 23.905], [1.006, 7.285, 19.652], [8.722, 7.038, 19.978], [7.263, 2.065, 20.516], [0.404, 3.934, 25.298], [5.551, 7.852, 18.621], [2.993, 5.686, 24.192], [1.548, 5.687, 25.716], [9.66, 0.438, 23.707], [8.554, 0.678, 19.644], [4.407, 7.432, 23.708], [6.801, 2.181, 25.718], [4.486, 0.564, 21.57], [8.503, 2.096, 22.042], [3.205, 2.303, 22.039], [9.961, 0.38, 21.405], [5.983, 3.556, 19.742], [3.536, 4.124, 19.88], [4.699, 9.694, 17.466], [3.576, 0.974, 19.921], [0.404, 7.434, 25.29], [8.289, 9.199, 21.941], [1.876, 7.435, 23.898], [4.359, 9.182, 25.665], [8.243, 9.183, 24.184], [7.457, 5.554, 20.252], [5.797, 2.264, 21.944], [7.127, 7.434, 23.897], [1.55, 9.181, 25.714], [9.801, 7.468, 21.58], [9.608, 9.185, 25.66], [4.357, 5.687, 25.67], [0.573, 5.821, 21.712], [6.353, 6.123, 18.609], [1.42, 0.665, 15.999], [1.714, 2.485, 18.078], [4.406, 5.22, 14.808], [9.326, 6.53, 16.89], [4.107, 1.826, 17.494], [1.578, 7.295, 16.958], [2.778, 2.364, 13.99], [4.761, 3.982, 18.918], [0.35, 9.127, 21.648], [4.721, 7.175, 16.731], [6.66, 1.021, 17.071], [0.972, 3.996, 20.103], [6.29, 10.666, 20.733], [5.181, 5.543, 16.244], [7.107, 8.992, 18.105], [1.706, 3.458, 13.22], [2.395, 9.439, 18.344], [6.49, 1.584, 10.465], [2.162, 3.533, 11.562], [5.008, 0.68, 16.718], [9.138, 5.053, 14.555], [4.486, 9.684, 12.686], [7.049, 9.345, 21.028], [4.639, 4.31, 17.392], [10.165, 9.15, 17.907], [1.18, 8.327, 18.21], [0.729, 2.013, 16.74], [9.586, 1.651, 17.228], [10.434, 2.894, 13.058], [9.231, 6.602, 15.19]]}, "run_times": ["melt and quench of 2 cells with the learned potential PET-MAD, 64 runs (175 atoms): 2,237 to 7,540 s each on 4 vCPUs (AMD EPYC, Intel Xeon).", "r²SCAN relaxation, 126 runs (175 atoms): 213 to 1,659 s each on 16 vCPUs (AMD EPYC, Intel Xeon).", "HSE06 single point, 3 runs (175 atoms): 982 to 1,616 s each on 16 vCPUs (AMD EPYC, Intel Xeon)."]}